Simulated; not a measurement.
{"formula": "Ta2Ru2SbAs", "space_group": "Pm", "property": "band gap under pressure", "method": {"name": "r²SCAN, from cells of slightly less and more volume with the shape and atoms relaxed, at 0 K", "program": "dft", "known_error": "In our tests of r²SCAN on nine mostly stiff crystals without moments, the gap's dE/d ln V was on average 1.0 eV from the measured one and its dE/dP 7 meV per GPa, though a soft crystal's error per GPa can be many times that."}, "notes": ["The slopes leave out spin–orbit coupling, which can change them."], "caution": "Some of these results are doubtful; see the notes after them.", "values": {"gap_slope_with_pressure_meV_per_GPa": -4.7, "gap_slope_with_log_volume_eV": 0.92, "least_direct_gap_slope_with_log_volume_eV": 0.01, "hydrostatic_bulk_modulus_GPa": 198}, "structure": {"cell": {"a": 10.475, "b": 4.275, "c": 10.482, "beta": 109.49}, "sites": [["Ta", "1a", 0, 0, 0], ["Ta", "1a", 0.2437, 0, 0.7519], ["Ta", "1a", 0.4946, 0, 0.4895], ["Ta", "1a", 0.7492, 0, 0.247], ["Ta", "1b", 0.1216, 0.5, 0.366], ["Ta", "1b", 0.3695, 0.5, 0.1231], ["Ta", "1b", 0.6265, 0.5, 0.8766], ["Ta", "1b", 0.8697, 0.5, 0.6217], ["Ru", "1a", 0.2438, 0, 0.9994], ["Ru", "1a", 0.4974, 0, 0.7479], ["Ru", "1a", 0.7413, 0, 0.4917], ["Ru", "1a", 0.9991, 0, 0.2436], ["Ru", "1b", 0.1198, 0.5, 0.6276], ["Ru", "1b", 0.3698, 0.5, 0.3651], ["Ru", "1b", 0.6278, 0.5, 0.1274], ["Ru", "1b", 0.8774, 0.5, 0.8773], ["Sb", "1a", 0.4972, 0, 0.9994], ["Sb", "1a", 0.7478, 0, 0.747], ["Sb", "1a", 0.9968, 0, 0.496], ["Sb", "1b", 0.3705, 0.5, 0.6207], ["As", "1a", 0.2466, 0, 0.2459], ["As", "1b", 0.1219, 0.5, 0.8748], ["As", "1b", 0.6211, 0.5, 0.3702], ["As", "1b", 0.8739, 0.5, 0.1229]], "relaxed_in": "r²SCAN", "starting_structure": "a calculated one from the Open Quantum Materials Database"}, "ground_state": {"method": "r²SCAN", "program": "dft", "energy_above_hull_meV_per_atom": 19, "band_gap_eV": 0.79, "band_gap_with_spin_orbit_eV": 0.79, "magnetic_order": "none"}, "notes_on_the_results": {"notes": ["With 2% less and more volume (steps of 0.02 in ln V), and the shape and atoms relaxed, the pressure changes by +4.13 and −3.78 GPa, which is a bulk modulus of 198 GPa. Each 1% of volume changes a by 0.34%, b by 0.33% and c by 0.34%, and the angles too.", "The r²SCAN gap changes by −20 meV when squeezed and by +17 meV when stretched, so dE/d ln V is 0.92 eV and dE/dP is −4.7 meV per GPa.", "The least direct gap changes by −3 meV when squeezed and by −3 meV when stretched, so its dE/d ln V is 0.01 eV and its dE/dP is −0.1 meV per GPa. The two sides differ, so that slope is rough.", "A slope of under 1 eV in the volume is within the method's error, so even its sign is unsure.", "The remaining notes are on the crystal's structure and ground state.", "Without spin–orbit coupling, a narrow gap in r²SCAN of a compound of Sb, Te, Hg or Tl can be too wide as well as too narrow."]}, "run_times": {"this_property": ["r²SCAN relaxation in a fixed cell, 7 runs (24 atoms, 84 k-points): from 58 s to 2.5 min (both of those: 4 steps) on 16 vCPUs, summing to 9.8 min.", "r²SCAN single point with band energies, 3 runs (24 atoms, bands at 32 k-points): from 32 s to 46 s (both of those: 60 k-points) on 16 vCPUs (Intel Xeon), summing to 1.9 min.", "Together these used 3.1 vCPU-hours."]}}